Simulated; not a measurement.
{"formula": "AgBiCr2O8", "space_group": "I-4", "property": "point defect", "of": {"defect": "Ag on Bi's site"}, "method": {"name": "HSE06 supercell at one k-point, with the atoms held where r²SCAN left them after a search in PBEsol, and corrected for its size", "program": "VASP 6.6.1, with our DFT code for the band gap and the permittivities, and pydefect 0.10.1 for the correction", "known_error": "This sort of defect wasn't checked systematically, but donors' levels deeper than 0.1 eV were 0.3 eV from measured ones on average, and anion vacancies' 0.5 eV; it binds localised holes less deeply than our study in r²SCAN, by up to 2 eV in the widest gaps."}, "notes": ["Charges from 0 to −4 were calculated, in a supercell of 60 atoms whose images lie 9.9 Å apart. There, at one mean-value k-point, away from Γ, VASP relaxed 17 defect structures with PBEsol, and then, with r²SCAN, the best at each charge that the defect held. A relaxation stops, often at its first step in the second functional, once it is predicted to gain under 4 meV more in the first or 8 meV in the second, and that gain is counted. One that runs out of steps may have up to 50 meV left. The size correction (after Kumagai and Oba) uses a static permittivity taken as 139 to over 200 by axis. In our DFT code's perturbation theory with r²SCAN a polar vibration is imaginary, at 24i cm⁻¹, so the crystal has no static permittivity of its own, and that vibration is taken as real and very soft.", "Each charge's spin was chosen at a k-point that splits degenerate levels, and in PBEsol unless another came close there, so a higher one may be the true one. Only the nearest neighbours are listed, so longer bonds may be left out.", "In such a compound of Bi and Cr, HSE06's gap may be too wide as well as too narrow, and the levels' depths err with it.", "The remaining notes are on the crystal's structure and ground state.", "The gap in r²SCAN is typically 20 to 30% too narrow, by our tests.", "With spin–orbit coupling a gap in r²SCAN is usually too narrow, so it needn't be nearer the real one than the gap without."], "caution": "Some of these results are doubtful; see the notes after them.", "structure": {"cell": {"a": 5.069, "c": 11.626}, "sites": [["Ag", "2a", 0, 0, 0], ["Bi", "2c", 0, 0.5, 0.25], ["Cr", "2b", 0, 0, 0.5], ["Cr", "2d", 0, 0.5, 0.75], ["O", "8g", 0.1232, 0.2398, 0.4201], ["O", "8g", 0.1295, 0.7435, 0.8259]], "relaxed_in": "r²SCAN", "starting_structure": "a measured one from the Crystallography Open Database"}, "values": {"host_band_gap_eV": 2.54, "stable_charges": null, "transition_levels": [{"charges": "0/-2", "above_valence_band_eV": null, "below_conduction_band_eV": null}]}, "ground_state": {"method": "r²SCAN", "program": "our DFT code", "energy_above_hull_meV_per_atom": 0, "magnetic_order": "none"}, "notes_on_the_results": {"notes": ["By its imaginary polar vibration the perfect crystal would distort at 0 K, and these numbers are for the undistorted form.", "VASP then ran HSE06 on three of the defect's structures and on the perfect cell, with the atoms held. Those are the states that were stable in r²SCAN or might become so, with any other spin that lay lowest in PBEsol but that neither of the two could hold, and the hybrid hasn't tested any other charge. The valence-band top is the perfect cell's highest level, moved by r²SCAN's step from its k-point to the true top, and the gap of 2.5 eV is HSE06's by our DFT code. These values leave out spin–orbit coupling, which narrows the ground state's gap by 0.21 eV.", "The study in r²SCAN has these doubts. A hole traps itself beside it by 0.57 eV, and in the perfect crystal by 0.42 eV, so the defect hardly binds it, and the energy and levels at a charge of −1 aren't counted. The hybrid ran only on its structures, so a level beside a charge of −1 isn't settled here either.", "As the Fermi level rises through the gap, the defect's charge seems to go from 0 to −2. (0/−2) isn't settled, and came out 0.55 eV above the valence-band top and 1.99 eV below the conduction-band bottom. It takes more than one electron at once (negative U), and there the charge −1 lies 0.16 eV higher. No positive state was found to be stable in the gap.", "Counting from the valence-band top, the study from r²SCAN's energies, in the same gap, has (0/−1) at 0.38 eV; (−1/−2) at 0.57 eV. That study's energy at a charge of −1 isn't plain r²SCAN's, whose self-interaction tends to spread a carrier. The trapped hole's energy is taken from its orbital, as calculated in the same structure without that carrier. Not all of that study's levels are settled.", "At a charge of −2, it has 8 O at 2.48 to 2.55 Å, where Bi had 8 O at 2.45 Å. At a charge of 0, it has 7 O at 2.35 to 2.72 Å, where Bi had 8 O at 2.45 Å (of which 1 O is now 3.02 Å away), and lies 0.5 Å off the site, and one O atom has moved 1.1 Å off its site, and two O have formed a bond of 1.45 Å.", "At a charge of 0, HSE06 leaves a force of 1.3 eV/Å, net of any in the perfect cell, on an atom, so that state might gain up to some tenths of an eV by relaxing. With self-interaction taken out, the study in r²SCAN traps a hole 0.57 eV from the valence-band top, at a charge of −1. Methods can differ by half an eV or more on such a carrier, even on one structure.", "Where Ag has a partly filled d or f shell, its levels are less sure, since its structures and spins come from semilocal functionals, and a hybrid too can misplace such a shell. No run was made at a positive charge, since the search stops where PBEsol shows no level of the defect's own for more holes, so such a state isn't ruled out."]}, "run_times": {"this_property": ["Our DFT code, r²SCAN single point (12 atoms, 75 k-points): 8 s on 4 vCPUs (Intel Xeon).", "Our DFT code, HSE06 single point with band energies (12 atoms, 75 k-points, bands at 5 k-points): 2.1 min on 16 vCPUs (Intel Xeon).", "Our DFT code, r²SCAN single point with band energies (12 atoms, 128 k-points, bands at 4 k-points): 11 s on 4 vCPUs (Intel Xeon).", "Our DFT code, r²SCAN DFPT Γ-point phonons, permittivity and Born charges with their ground state (12 atoms, 128 k-points, further k-points of its own for the field's response): 30 s on 16 vCPUs (AMD EPYC).", "Our DFT code, r²SCAN DFPT Γ-point phonons with their ground state (12 atoms, 432 k-points): 62 s on 16 vCPUs (AMD EPYC).", "pydefect, finite-size charge corrections, 26 runs: 2 to 6 s each on 4 vCPUs, summing to 80 s.", "Its runs, timed or not, include those on the perfect crystal, and the semilocal search for the defect's structures."]}}